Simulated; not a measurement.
{"formula": "La2ScTiS6", "space_group": "P2_1/c", "property": "band gap", "method": {"name": "HSE06, without phonons or spin–orbit coupling", "program": "dft", "known_error": "In our tests on 44 magnetic insulators of 3d metals, HSE06 missed the measured gap, mostly an edge of absorption, by 0.7 eV on average, and was usually too wide."}, "notes": ["Whether the gap is direct is judged in the zone of the magnetic cell, which is twice as large as the crystal's primitive cell and folds its bands.", "HSE06 can hold up moments and open a false gap in a compound that is really a metal, as many with one d electron or a mixed valence are.", "The remaining notes are on the crystal's structure and ground state.", "r²SCAN can choose the wrong magnetic order, or give one to a crystal that really has none."], "caution": "The crystal's structure or ground state is in some doubt; see the notes after the results.", "structure": {"cell": {"a": 6.5, "b": 7.187, "c": 11.424, "beta": 123.85}, "sites": [["La", "4e", 0.2871, 0.0949, 0.7505], ["Sc", "2a", 0, 0, 0], ["Ti", "2d", 0.5, 0, 0.5], ["S", "4e", 0.1439, 0.0267, 0.2559], ["S", "4e", 0.2388, 0.6881, 0.0541], ["S", "4e", 0.3749, 0.1925, 0.0544]], "relaxed_in": "r²SCAN", "starting_structure": "a calculated one from the Alexandria database"}, "values": {"band_gap_eV": 1.9, "gap_type": "indirect", "least_direct_gap_eV": 1.94, "sizes_of_the_largest_moments_within_atomic_spheres_μB": {"Ti": 0.77}}, "ground_state": {"method": "r²SCAN", "program": "dft", "energy_above_hull_meV_per_atom": 12, "band_gap_eV": 0.51, "magnetic_order": "antiferromagnetic", "kind_of_order_is_decided_in_this_method": false}, "notes_on_the_results": {"notes": ["The remaining notes are on the crystal's structure and ground state.", "The magnetic order is undecided, since the lowest states are too close to rank with confidence.", "The gap depends on the order: in r²SCAN and on the same k-points, another state, with a net moment of 1.0 μB per formula unit, has a gap that is 0.23 eV narrower."]}, "run_times": {"this_property": ["HSE06 single point with band energies (40 atoms, 9 k-points, bands at 12 k-points, spin-polarised): 4.4 min on 32 vCPUs (AMD EPYC)."]}}